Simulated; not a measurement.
{"material": "β-Ga₂O₃/β-Al₀.₇₅In₀.₂₅GaO₃ on β-Al₀.₇₅In₀.₂₅GaO₃(001)", "family": "junctions of β-Ga₂O₃'s alloys", "design": {"substrate": "beta-Al0.75In0.25GaO3", "face": "001", "first": "beta-Ga2O3", "second": "beta-Al0.75In0.25GaO3"}, "junction": "β-Ga₂O₃/β-Al₀.₇₅In₀.₂₅GaO₃ on β-Al₀.₇₅In₀.₂₅GaO₃(001)", "structure": "β-gallia", "substrate": "β-Al₀.₇₅In₀.₂₅GaO₃", "face": "(001)", "method": {"program": "dft", "version": "0.2.0 for most permittivities and relaxations of superlattices", "settings": "PAW at 520 eV. Each layer is relaxed in r²SCAN as a strained bulk crystal. Its band edges are those of a dielectric-dependent hybrid, which is PBE0 with its share of exact exchange set once to the inverse of the layer's electronic permittivity in r²SCAN. r²SCAN adds the shifts from a finer k-mesh and from spin–orbit coupling. The potentials at the atoms of an r²SCAN superlattice line up the two layers, whose middles are held while the interfaces relax, and the barriers are the mean of its two interfaces'."}, "check_against_measurements": {"summary": "The barrier for electrons was compared with 10 measured junctions of β-(Al,Ga)₂O₃ on β-Ga₂O₃ (Bhuiyan et al., 2020, 2021 and 2023; Wakabayashi et al., 2018), each a valence offset from photoemission plus measured gaps, with up to 52% Al, which was rounded to eighths. Its mean error was 0.07 eV in a value and 0.12 eV in a change between two junctions, but nine of the ten come from one laboratory and are uncertain by 0.15 to 0.2 eV, and four are on (100), which isn't offered here since its calculated value depends by up to 0.2 eV on where the alloy's cell is cut. The barrier for holes, on which the type of alignment rests, failed its check, and the face's effect, alloys with In or more Al, other substrates and the gaps are unchecked.", "properties": {"barrier for electrons": {"bar": "met", "least_change_taken_as_resolved": "0.2 eV"}}, "failed": {"barrier for holes": "an error in a change of 0.133 eV, against a bar of 0.06 and 0.125 for predicting no change"}}, "warnings": "An alloy is one small ordered cell, the interfaces are undoped, and the atoms don't vibrate. Whether a layer could be grown, or would relax its strain, separate or take another structure, is untested.", "definitions": "The barrier for electrons is the second layer's conduction edge less the first's, and that for holes is the first's valence edge less the second's. Of the four methods, the last is the result, and the only one that the check against measurements speaks of. The substrate only sets the lattice in the plane. Strain is positive under tension, against a lattice that in an alloy is interpolated linearly between calculated ones.", "barriers_from_the_first_layer_into_the_second_eV": {"r²SCAN": {"electrons": 0.401, "holes": -0.123}, "HSE06": {"electrons": 0.347, "holes": -0.114}, "dielectric-dependent hybrid": {"electrons": 0.428, "holes": 0.029}, "that hybrid with spin–orbit coupling": {"electrons": 0.428, "holes": 0.029}}, "calculated_alignment": "between straddling and staggered, as one barrier is under 0.1 eV", "layers": [{"material": "β-Ga₂O₃", "is_an_ordered_model_of_an_alloy": false, "strains_along_the_cell_vectors_in_the_plane_percent": [0.11, -0.07], "principal_strains_in_the_plane_percent": [-0.07, 0.11], "strain_along_the_growth_percent": -0.04, "mean_bonds_A": {"Ga–O": 1.998, "Ga–O in tetrahedra": 1.844}, "electronic_permittivity_r2scan": 3.77, "share_of_exact_exchange": 0.265, "orbitals_of_the_edges_r2scan": {"valence": {"O 2p": 0.986, "Ga 4p": 0.005, "Ga 3d": 0.007}, "conduction": {"O 2s": 0.318, "O 2p": 0.009, "Ga 4s": 0.66, "Ga 4p": 0.012}}, "gap_eV": {"r²SCAN": 3.021, "HSE06": 4.169, "dielectric-dependent hybrid": 5.039, "that hybrid with spin–orbit coupling": 5.039}, "structure_before_relaxing_A": {"symbols": ["O", "O", "O", "O", "O", "O", "O", "O", "O", "O", "O", "O", "Ga", "Ga", "Ga", "Ga", "Ga", "Ga", "Ga", "Ga"], "cell": [[12.268, 0.0, 0.0], [0.0, 3.037, 0.0], [-1.386424, 0.0, 5.640259]], "positions": [[1.871713, 0.0, 0.620428], [8.005713, 1.5185, 0.620428], [5.728617, 0.0, 1.449547], [11.862617, 1.5185, 1.449547], [9.539769, 0.0, 2.464793], [3.405769, 1.5185, 2.464793], [1.341807, 0.0, 3.175466], [7.475807, 1.5185, 3.175466], [5.152959, 0.0, 4.190712], [-0.981041, 1.5185, 4.190712], [9.009862, 0.0, 5.01983], [2.875862, 1.5185, 5.01983], [7.661543, 0.0, 1.771041], [1.527543, 1.5185, 1.771041], [3.220033, 0.0, 3.869218], [9.354033, 1.5185, 3.869218], [10.879663, 0.0, 1.156253], [4.745663, 1.5185, 1.156253], [0.001913, 0.0, 4.484006], [6.135913, 1.5185, 4.484006]]}, "structure_after_relaxing_A": {"symbols": ["O", "O", "O", "O", "O", "O", "O", "O", "O", "O", "O", "O", "Ga", "Ga", "Ga", "Ga", "Ga", "Ga", "Ga", "Ga"], "cell": [[12.268, 0.0, 0.0], [0.0, 3.037, 0.0], [-1.385387, 0.0, 5.639052]], "positions": [[1.862888, 0.0, 0.61479], [7.996888, 1.5185, 0.61479], [5.734444, 0.0, 1.445572], [11.868444, 1.5185, 1.445572], [9.536376, 0.0, 2.46083], [3.402376, 1.5185, 2.46083], [1.346237, 0.0, 3.178222], [7.480237, 1.5185, 3.178222], [5.148168, 0.0, 4.19348], [-0.985832, 1.5185, 4.19348], [9.019725, 0.0, 5.024262], [2.885725, 1.5185, 5.024262], [7.645606, 0.0, 1.773461], [1.511606, 1.5185, 1.773461], [3.237007, 0.0, 3.865591], [9.371007, 1.5185, 3.865591], [10.873993, 0.0, 1.158035], [4.739993, 1.5185, 1.158035], [0.00862, 0.0, 4.481017], [6.14262, 1.5185, 4.481017]]}}, {"material": "β-Al₀.₇₅In₀.₂₅GaO₃", "is_an_ordered_model_of_an_alloy": true, "strains_along_the_cell_vectors_in_the_plane_percent": [0.0, 0.0], "principal_strains_in_the_plane_percent": [0.0, 0.0], "strain_along_the_growth_percent": 0.18, "mean_bonds_A": {"In–O": 2.134, "Al–O": 1.952, "Ga–O in tetrahedra": 1.848}, "electronic_permittivity_r2scan": 3.5, "share_of_exact_exchange": 0.286, "orbitals_of_the_edges_r2scan": {"valence": {"O 2p": 0.982, "Ga 3d": 0.009}, "conduction": {"O 2s": 0.293, "O 2p": 0.071, "In 5s": 0.152, "Al 3s": 0.125, "Ga 4s": 0.345, "Ga 4p": 0.008}}, "gap_eV": {"r²SCAN": 3.298, "HSE06": 4.402, "dielectric-dependent hybrid": 5.495, "that hybrid with spin–orbit coupling": 5.496}, "structure_before_relaxing_A": {"symbols": ["O", "O", "O", "O", "O", "O", "O", "O", "O", "O", "O", "O", "In", "Al", "Al", "Al", "Ga", "Ga", "Ga", "Ga"], "cell": [[12.268, 0.0, 0.0], [0.0, 3.037, 0.0], [-1.343098, 0.0, 5.632068]], "positions": [[1.876479, 0.0, 0.619527], [8.010479, 1.5185, 0.619527], [5.739752, 0.0, 1.447441], [11.873752, 1.5185, 1.447441], [9.558702, 0.0, 2.461214], [3.424702, 1.5185, 2.461214], [1.3662, 0.0, 3.170854], [7.5002, 1.5185, 3.170854], [5.18515, 0.0, 4.184626], [-0.94885, 1.5185, 4.184626], [9.048423, 0.0, 5.01254], [2.914423, 1.5185, 5.01254], [7.675147, 0.0, 1.768469], [1.541147, 1.5185, 1.768469], [3.249755, 0.0, 3.863598], [9.383755, 1.5185, 3.863598], [10.888545, 0.0, 1.154574], [4.754545, 1.5185, 1.154574], [0.036357, 0.0, 4.477494], [6.170357, 1.5185, 4.477494]]}, "structure_after_relaxing_A": {"symbols": ["O", "O", "O", "O", "O", "O", "O", "O", "O", "O", "O", "O", "In", "Al", "Al", "Al", "Ga", "Ga", "Ga", "Ga"], "cell": [[12.268, 0.0, 0.0], [0.0, 3.037, 0.0], [-1.369563, 0.0, 5.642331]], "positions": [[1.861829, 0.0, 0.683848], [8.062135, 1.5185, 0.451186], [5.5535, 0.0, 1.359284], [11.971689, 1.5185, 1.501123], [9.686109, 0.0, 2.592343], [3.311747, 1.5185, 2.449983], [1.364576, 0.0, 3.170517], [7.57182, 1.5185, 3.338657], [5.041604, 0.0, 4.09301], [-0.943006, 1.5185, 4.246213], [9.199362, 0.0, 5.063364], [2.867673, 1.5185, 4.898256], [7.639539, 0.0, 1.792389], [1.513563, 1.5185, 1.808799], [3.178093, 0.0, 3.793542], [9.477558, 1.5185, 3.965351], [10.966855, 0.0, 1.219566], [4.561281, 1.5185, 1.057844], [0.054026, 0.0, 4.528783], [6.044414, 1.5185, 4.409256]]}}], "superlattice": {"thicknesses_A": {"β-Al₀.₇₅In₀.₂₅GaO₃": 14.1, "β-Ga₂O₃": 14.1}, "atoms_held": [1, 4, 7, 10, 13, 16, 19, 21, 23, 25, 26, 28, 31, 34, 37, 39, 41, 44, 46, 48, 51, 53, 54, 56, 58, 60, 63, 66, 69, 72, 75, 78, 80, 82, 85, 88, 91, 93, 95, 98], "structure_before_relaxing_A": {"symbols": ["O", "O", "O", "O", "O", "O", "O", "O", "O", "O", "O", "O", "O", "O", "O", "O", "O", "O", "O", "O", "O", "O", "O", "O", "O", "O", "O", "O", "O", "O", "In", "In", "In", "Al", "Al", "Al", "Al", "Al", "Al", "Al", "Ga", "Ga", "Ga", "Ga", "Ga", "Ga", "Ga", "Ga", "Ga", "Ga", "O", "O", "O", "O", "O", "O", "O", "O", "O", "O", "O", "O", "O", "O", "O", "O", "O", "O", "O", "O", "O", "O", "O", "O", "O", "O", "O", "O", "O", "O", "Ga", "Ga", "Ga", "Ga", "Ga", "Ga", "Ga", "Ga", "Ga", "Ga", "Ga", "Ga", "Ga", "Ga", "Ga", "Ga", "Ga", "Ga", "Ga", "Ga"], "cell": [[12.268, 0.0, 0.0], [0.0, 3.037, 0.0], [5.380625, 0.0, 28.203458]], "positions": [[1.861829, 0.0, 0.683848], [12.760266, 0.0, 6.326179], [11.390703, 0.0, 11.96851], [8.062135, 1.5185, 0.451186], [6.692572, 1.5185, 6.093517], [5.323009, 1.5185, 11.735848], [5.5535, 0.0, 1.359284], [4.183937, 0.0, 7.001615], [2.814374, 0.0, 12.643946], [11.971689, 1.5185, 1.501123], [10.602126, 1.5185, 7.143454], [9.232563, 1.5185, 12.785785], [9.686109, 0.0, 2.592343], [8.316546, 0.0, 8.234674], [6.946983, 0.0, 13.877005], [3.311747, 1.5185, 2.449983], [1.942184, 1.5185, 8.092314], [12.840621, 1.5185, 13.734645], [1.364576, 0.0, 3.170517], [12.263013, 0.0, 8.812848], [7.57182, 1.5185, 3.338657], [6.202257, 1.5185, 8.980988], [5.041604, 0.0, 4.09301], [3.672041, 0.0, 9.735341], [11.324994, 1.5185, 4.246213], [9.955431, 1.5185, 9.888544], [9.199362, 0.0, 5.063364], [7.829799, 0.0, 10.705695], [2.867673, 1.5185, 4.898256], [13.76611, 1.5185, 10.540587], [7.639539, 0.0, 1.792389], [6.269976, 0.0, 7.43472], [4.900413, 0.0, 13.077051], [1.513563, 1.5185, 1.808799], [12.412, 1.5185, 7.45113], [11.042437, 1.5185, 13.093461], [3.178093, 0.0, 3.793542], [1.80853, 0.0, 9.435873], [9.477558, 1.5185, 3.965351], [8.107995, 1.5185, 9.607682], [10.966855, 0.0, 1.219566], [9.597292, 0.0, 6.861897], [8.227729, 0.0, 12.504228], [4.561281, 1.5185, 1.057844], [3.191718, 1.5185, 6.700175], [14.090155, 1.5185, 12.342506], [12.322026, 0.0, 4.528783], [10.952463, 0.0, 10.171114], [6.044414, 1.5185, 4.409256], [4.674851, 1.5185, 10.051587], [10.014287, 0.0, 17.540144], [8.6289, 0.0, 23.179196], [3.880287, 1.5185, 17.540144], [14.7629, 1.5185, 23.179196], [13.885843, 0.0, 18.370926], [12.500456, 0.0, 24.009977], [7.751843, 1.5185, 18.370926], [6.366456, 1.5185, 24.009977], [5.419775, 0.0, 19.386184], [16.302388, 0.0, 25.025236], [11.553775, 1.5185, 19.386184], [10.168388, 1.5185, 25.025236], [10.883023, 0.0, 14.464524], [9.497636, 0.0, 20.103576], [8.112249, 0.0, 25.742628], [4.749023, 1.5185, 14.464524], [15.631636, 1.5185, 20.103576], [14.246249, 1.5185, 25.742628], [14.684954, 0.0, 15.479782], [13.299567, 0.0, 21.118834], [11.91418, 0.0, 26.757886], [8.550954, 1.5185, 15.479782], [7.165567, 1.5185, 21.118834], [5.78018, 1.5185, 26.757886], [6.288511, 0.0, 16.310564], [4.903124, 0.0, 21.949616], [15.785737, 0.0, 27.588668], [12.422511, 1.5185, 16.310564], [11.037124, 1.5185, 21.949616], [9.651737, 1.5185, 27.588668], [15.797005, 0.0, 18.698815], [14.411618, 0.0, 24.337867], [9.663005, 1.5185, 18.698815], [8.277618, 1.5185, 24.337867], [12.773793, 0.0, 15.151892], [11.388406, 0.0, 20.790945], [10.003019, 0.0, 26.429997], [6.639793, 1.5185, 15.151892], [5.254406, 1.5185, 20.790945], [16.137019, 1.5185, 26.429997], [6.757392, 0.0, 18.083388], [5.372005, 0.0, 23.72244], [12.891392, 1.5185, 18.083388], [11.506005, 1.5185, 23.72244], [9.545406, 0.0, 15.767318], [8.160019, 0.0, 21.406371], [6.774632, 0.0, 27.045423], [3.411406, 1.5185, 15.767318], [14.294019, 1.5185, 21.406371], [12.908632, 1.5185, 27.045423]]}, "structure_after_relaxing_A": {"symbols": ["O", "O", "O", "O", "O", "O", "O", "O", "O", "O", "O", "O", "O", "O", "O", "O", "O", "O", "O", "O", "O", "O", "O", "O", "O", "O", "O", "O", "O", "O", "In", "In", "In", "Al", "Al", "Al", "Al", "Al", "Al", "Al", "Ga", "Ga", "Ga", "Ga", "Ga", "Ga", "Ga", "Ga", "Ga", "Ga", "O", "O", "O", "O", "O", "O", "O", "O", "O", "O", "O", "O", "O", "O", "O", "O", "O", "O", "O", "O", "O", "O", "O", "O", "O", "O", "O", "O", "O", "O", "Ga", "Ga", "Ga", "Ga", "Ga", "Ga", "Ga", "Ga", "Ga", "Ga", "Ga", "Ga", "Ga", "Ga", "Ga", "Ga", "Ga", "Ga", "Ga", "Ga"], "cell": [[12.268, 0.0, 0.0], [0.0, 3.037, 0.0], [5.380625, 0.0, 28.203458]], "positions": [[1.841601, -0.0, 0.69298], [12.760266, 0.0, 6.326179], [11.395538, -0.0, 11.959573], [8.13268, 1.5185, 0.450009], [6.692572, 1.5185, 6.093517], [5.304801, 1.5185, 11.728445], [5.575035, 0.0, 1.392108], [4.183937, 0.0, 7.001615], [2.782303, -0.0, 12.637736], [11.962294, 1.5185, 1.486061], [10.602126, 1.5185, 7.143454], [9.232685, 1.5185, 12.772249], [9.692925, 0.0, 2.604542], [8.316546, 0.0, 8.234674], [6.921389, -0.0, 13.799751], [3.305848, 1.5185, 2.462254], [1.942184, 1.5185, 8.092314], [12.835772, 1.5185, 13.724098], [1.360089, -0.0, 3.171292], [12.263013, 0.0, 8.812848], [7.571997, 1.5185, 3.333893], [6.202257, 1.5185, 8.980988], [5.03694, 0.0, 4.101265], [3.672041, 0.0, 9.735341], [11.326347, 1.5185, 4.246699], [9.955431, 1.5185, 9.888544], [9.199362, 0.0, 5.063364], [7.825812, -0.0, 10.691057], [2.867673, 1.5185, 4.898256], [13.759596, 1.5185, 10.532043], [7.662917, 0.0, 1.779178], [6.269976, 0.0, 7.43472], [4.851869, -0.0, 13.056856], [1.505701, 1.5185, 1.809761], [12.412, 1.5185, 7.45113], [11.043776, 1.5185, 13.082865], [3.17398, 0.0, 3.800467], [1.80853, 0.0, 9.435873], [9.476317, 1.5185, 3.967419], [8.107995, 1.5185, 9.607682], [10.955558, -0.0, 1.221135], [9.597292, 0.0, 6.861897], [8.234539, -0.0, 12.475718], [4.583835, 1.5185, 1.109517], [3.191718, 1.5185, 6.700175], [14.074138, 1.5185, 12.332234], [12.322026, 0.0, 4.528783], [10.954008, -0.0, 10.164048], [6.044414, 1.5185, 4.409256], [4.673003, 1.5185, 10.04229], [10.040224, 0.0, 17.552817], [8.6289, 0.0, 23.179196], [3.866078, 1.5185, 17.54965], [14.7629, 1.5185, 23.179196], [13.885843, 0.0, 18.370926], [12.506183, 0.0, 24.019706], [7.751843, 1.5185, 18.370926], [6.360997, 1.5185, 23.994383], [5.419775, 0.0, 19.386184], [16.3181, 0.0, 25.043778], [11.553775, 1.5185, 19.386184], [10.157923, 1.5185, 25.007875], [10.86613, -0.0, 14.429451], [9.497636, 0.0, 20.103576], [8.089892, -0.0, 25.727156], [4.760425, 1.5185, 14.590698], [15.631636, 1.5185, 20.103576], [14.271232, 1.5185, 25.72991], [14.656084, -0.0, 15.446493], [13.299567, 0.0, 21.118834], [11.868962, -0.0, 26.739108], [8.593759, 1.5185, 15.526479], [7.165567, 1.5185, 21.118834], [5.822496, 1.5185, 26.775881], [6.322999, 0.0, 16.33307], [4.903124, 0.0, 21.949616], [15.874063, 0.0, 27.637376], [12.416335, 1.5185, 16.302276], [11.037124, 1.5185, 21.949616], [9.560623, 1.5185, 27.53642], [15.797005, 0.0, 18.698815], [14.435778, 0.0, 24.33941], [9.663005, 1.5185, 18.698815], [8.258166, 1.5185, 24.333081], [12.740606, -0.0, 15.129964], [11.388406, 0.0, 20.790945], [9.966799, -0.0, 26.392904], [6.700644, 1.5185, 15.19761], [5.254406, 1.5185, 20.790945], [16.172438, 1.5185, 26.470802], [6.76536, 0.0, 18.101654], [5.372005, 0.0, 23.72244], [12.883972, 1.5185, 18.081579], [11.506005, 1.5185, 23.72244], [9.582042, 0.0, 15.778366], [8.160019, 0.0, 21.406371], [6.804919, 0.0, 27.099536], [3.359005, 1.5185, 15.801646], [14.294019, 1.5185, 21.406371], [12.882401, 1.5185, 26.954891]]}}, "run_times": ["r²SCAN relaxation of a strained layer in the DFT code, 2 runs (20 atoms): 33 to 50 s each on 16 vCPUs (AMD EPYC, Intel Xeon).", "r²SCAN bands and permittivity of a strained layer in the DFT code, 2 runs (20 atoms): 78 to 94 s each on 16 vCPUs (AMD EPYC, Intel Xeon).", "r²SCAN, HSE06, dielectric-dependent hybrid and spin–orbit levels of a strained layer in the DFT code, 2 runs (20 atoms): 67 to 171 s each on 16 vCPUs (AMD EPYC, Intel Xeon).", "r²SCAN relaxation of the superlattice (100 atoms): 78 s on 16 vCPUs (AMD EPYC)."]}